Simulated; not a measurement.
{"formula": "YOF", "space_group": "R-3m", "property": "a dopant's or impurity's charge states, levels and formation energy", "of": {"defect": "Si on Y's site"}, "series": ["Guests on Y's site in YOF (R-3m)", "Si on Y's site in different crystals"], "results": {"r²SCAN": {"method": {"name": "r²SCAN supercell at one k-point, searched from several starting structures in PBEsol, corrected for its size, and set against HSE06's band edges, with the energies of the states that are stable or nearly so from a larger supercell of 132 atoms", "program": "VASP 6.6.1 for the supercells and the alignment of the band edges, and our DFT code for the host's permittivities, gap in HSE06 and competing phases, with our own scripts for the search, the relaxations and the size correction", "known_error": "As it's run here, 16 levels of single donors were 0.12 eV from measured ones on average, or 39% of their mean depth. It gave no value for 4 more, which may be the harder ones. The tests of the method as it's run here weren't blind: the calculation, and our rules for which values count, were refined after results on those cases had been seen, though nothing was fitted to them. With earlier builds and no larger supercell, a blind test missed our pass mark on 20 donors, whose depths were 0.15 eV from measured ones on average (75% of the mean depth). Formation energies were checked only for 8 interstitial 3d metals in Si, and were 0.43 eV (16%) from measured ones on average, and mostly too low.", "formation_energies": "They are VASP's, all lowered by 0.11 eV, which is our DFT code's difference from it on single points at a charge of +1, each with its own elements. That is because VASP's PAW files here are lighter."}, "values": {"host_band_gap_in_HSE06_eV": 6.64, "stable_charges": [1, -1], "further_charges_may_be_stable": true, "transition_levels": [{"charges": "+1/-1", "above_valence_band_eV": 5.4, "below_conduction_band_eV": 1.24}], "formation_energy_with_fermi_level_at_valence_band_top_eV": {"+1": -2.45, "-1": 8.34}, "formation_energy_with_fermi_level_in_mid_gap_eV": 0.87, "growth_for_these_energies": {"favours_the_defect": "most", "chemical_potentials_from_elements_at_0_K_eV": {"Si": 0.0, "Y": -2.84}, "in_equilibrium_with": ["elemental Si", "solid Y₂SiO₅ from the Materials Project", "solid Y₃O₂F₅ (structure by analogy)"]}}, "bader_charges": {"method": "Bader's partition of r²SCAN's density in our DFT code, on VASP's structures and spins, in units of e. They are usually much smaller than formal charges.", "by_the_cell's_charge": {"+1": {"guest": 3.28, "atom_that_it_replaces": 2.29, "nearest_neighbours": [{"element": "O", "count": 4, "mean_charge": -1.59, "in_the_perfect_crystal": -1.44}]}, "−1": {"guest": 1.69, "atom_that_it_replaces": 2.29, "nearest_neighbours": [{"element": "O", "count": 2, "mean_charge": -1.58, "in_the_perfect_crystal": -1.44}]}}}, "second_code": {"method": "Our DFT code repeated the stable states in r²SCAN as single points on VASP's structures and spins, with its own PAW files and its own energies of the elements. It then searched each for a lower electronic state, with the spin free and the atoms held. The structures, the band edges, any change in a larger supercell and any hydrogen-like estimate are taken from the first calculation, so those aren't checked.", "formation_energy_from_the_elements_in_mid_gap": {"VASP_eV": 3.82, "dft_eV": 3.71, "difference_as_percent": -2.9}, "search_by_charge": {"+1": "It found no state more than 0.05 eV lower.", "−1": "It found no state more than 0.05 eV lower."}}}, "HSE06": {"method": {"name": "HSE06 supercell at one k-point, with the atoms relaxed from where r²SCAN left them after a search in PBEsol, and corrected for its size, with r²SCAN's changes of energy in a larger supercell of 132 atoms", "program": "Our DFT code, after the semilocal runs in VASP 6.6.1, with our own scripts for the search, the relaxations and the size correction", "known_error": "As it's run here, 19 levels of single donors were 0.10 eV from measured ones on average, or 32% of their mean depth. It gave no value for 1 more, which may be the harder ones. The tests of the method as it's run here weren't blind: the calculation, and our rules for which values count, were refined after results on those cases had been seen, though nothing was fitted to them. With an earlier build of VASP, no larger supercell and the atoms held, a blind test missed our pass mark on 20 donors, whose depths were 0.13 eV from measured ones on average (59% of the mean depth)."}, "values": {"host_band_gap_eV": 6.64, "stable_charges": null, "transition_levels": [{"charges": "+1/-1", "above_valence_band_eV": null, "below_conduction_band_eV": null}]}}, "DD-RSH-CAM": {"method": {"name": "DD-RSH-CAM supercell at one k-point, with the atoms relaxed from where r²SCAN left them after a search in PBEsol, and corrected for its size, with r²SCAN's changes of energy in a larger supercell of 132 atoms", "program": "Our DFT code, after the semilocal runs in VASP 6.6.1, with our own scripts for the search, the relaxations and the size correction", "known_error": "As it's run here, 20 levels of single donors were 0.15 eV from measured ones on average, or 50% of their mean depth, and mostly too deep. The tests of the method as it's run here weren't blind: the calculation, and our rules for which values count, were refined after results on those cases had been seen, though nothing was fitted to them. With an earlier build of VASP, no larger supercell and the atoms held, a blind test missed our pass mark on 17 donors, whose depths were 0.19 eV from measured ones on average (79% of the mean depth)."}, "values": {"host_band_gap_eV": 8.52, "stable_charges": null, "transition_levels": [{"charges": "+1/-1", "above_valence_band_eV": null, "below_conduction_band_eV": null}]}}}, "agreement": "This defect has settled charges or levels only in r²SCAN, so no other functional confirms them.", "formation_energy_from_the_elements_in_mid_gap": {"about": "The guest comes from its element at 0 K, and any atom that it replaces returns to its own, so no compound limits their chemical potentials. The Fermi level is in the middle of HSE06's gap, and each method has its own lowest charge there. The elements have r²SCAN's structures and magnetic orders in each method, but for weak moments and moves worth under 0.05 eV, and any change that r²SCAN found in a larger supercell is added in each. Unless it's noted otherwise, the r²SCAN and rev-vdW-DF2 values are VASP's, shifted by our DFT code's difference from it on single points in r²SCAN. The HSE06 value comes from the same code and supercells as its levels, with no dispersion forces. The rev-vdW-DF2 value comes from single points in VASP on r²SCAN's structures and spins, at each charge within 0.5 eV of the lowest in r²SCAN. HSE06's and rev-vdW-DF2's formation energies haven't been checked against measurements. HSE06's value rests on elemental Y, and a hybrid is poorly suited to a metal with partly filled d bands.", "r²SCAN": {"program": "VASP, shifted towards our DFT code", "charge": 1, "energy_eV": 3.71}, "HSE06": {"program": "our DFT code", "charge": 1, "energy_eV": 3.41, "by_charge_with_fermi_level_at_valence_band_top_eV": {"+1": 0.1}}, "rev-vdW-DF2": {"program": "VASP, shifted towards our DFT code", "charge": 1, "energy_eV": 3.81}, "agreement": {"on_the_sign": "they agree", "spread_eV": 0.4, "spread_as_percent_of_the_mean_size": 11}}, "explaining_quantities": {"about": "These are for the first supercell, and the charges that came out stable, except those whose energy is only an estimate. Each functional relaxes from the last one's structure, and stops once it's predicted to gain under 8 meV more (16 in r²SCAN, after its first step), so distances may be a few hundredths of an Å off its own minimum, or still the last one's. One k-point can split bonds that should be equal, by as much as 6% for a soft centre in a narrow gap, and so a splitting of that size doesn't show a real distortion. A guest's move off its site may be false too. Orbitals are Kohn–Sham ones at the supercell's one k-point, which misses the band edges, and count from that functional's own valence-band top with no correction for the cell's charge, so they aren't transition levels. The nearest atoms needn't all be bonded.", "host_band_edges_on_r²SCAN's_structure_with_the_mean_potentials_aligned": {"r²SCAN": {"valence_band_top_eV": 0.0, "conduction_band_bottom_eV": 5.5}, "HSE06": {"valence_band_top_eV": -0.74, "conduction_band_bottom_eV": 5.89}}, "host_static_permittivity_in_r²SCAN_principal_values": [11.8, 12.6, 12.6], "r²SCAN": {"moments_and_shares": "within VASP's atomic spheres", "nearest_atoms_of_the_replaced_atom_Å": {"O": [2.26, 2.26, 2.26, 2.27], "F": [2.42, 2.43, 2.43, 2.43]}, "by_charge": {"+1": {"nearest_atoms_Å": {"O": [1.65, 1.66, 1.66, 1.7], "Y": [3.1, 3.11, 3.12], "F": [3.19]}, "guest_off_its_site_Å": 0.82, "largest_move_of_a_host_atom_Å": 0.57, "the_cell's_moment_μB": 0, "highest_filled_orbital": {"eV": -0.06, "percent_on_the_guest": 0}, "lowest_empty_orbital": {"eV": 5.62, "percent_on_the_guest": 0}}, "-1": {"nearest_atoms_Å": {"O": [1.76, 1.78, 2.53, 2.55], "F": [2.76, 2.79, 3.03, 3.09]}, "guest_off_its_site_Å": 0.46, "largest_move_of_a_host_atom_Å": 0.27, "the_cell's_moment_μB": 0, "highest_filled_orbital": {"eV": 2.46, "percent_on_the_guest": 44}, "lowest_empty_orbital": {"eV": 5.64, "percent_on_the_guest": 0}}}}, "HSE06": {"moments_and_shares": "Hirshfeld's and Voronoi's, in our DFT code", "nearest_atoms_of_the_replaced_atom_Å": {"O": [2.26, 2.26, 2.26, 2.26], "F": [2.43, 2.43, 2.43, 2.43]}, "by_charge": {"+1": {"is_settled": false, "nearest_atoms_Å": {"O": [1.65, 1.65, 1.65, 1.69], "Y": [3.08, 3.09, 3.1], "F": [3.21]}, "guest_off_its_site_Å": 0.83, "largest_move_of_a_host_atom_Å": 0.57, "the_cell's_moment_μB": 0, "highest_filled_orbital": {"eV": -0.07, "percent_on_the_guest": 0}, "lowest_empty_orbital": {"eV": 6.79, "percent_on_the_guest": 0}}, "-1": {"is_settled": false, "nearest_atoms_Å": {"O": [1.74, 1.77, 2.54, 2.57], "F": [2.77, 2.8, 3.06, 3.11]}, "guest_off_its_site_Å": 0.46, "largest_move_of_a_host_atom_Å": 0.27, "the_cell's_moment_μB": 0, "highest_filled_orbital": {"eV": 2.71, "percent_on_the_guest": 50}, "lowest_empty_orbital": {"eV": 6.76, "percent_on_the_guest": 1}}}}, "DD-RSH-CAM": {"moments_and_shares": "Hirshfeld's and Voronoi's, in our DFT code", "nearest_atoms_of_the_replaced_atom_Å": {"O": [2.26, 2.26, 2.26, 2.26], "F": [2.43, 2.43, 2.43, 2.43]}, "by_charge": {"+1": {"is_settled": false, "nearest_atoms_Å": {"O": [1.63, 1.63, 1.63, 1.67], "Y": [3.06, 3.07, 3.08], "F": [3.26]}, "guest_off_its_site_Å": 0.86, "largest_move_of_a_host_atom_Å": 0.59, "the_cell's_moment_μB": 0, "highest_filled_orbital": {"eV": -0.08, "percent_on_the_guest": 0}, "lowest_empty_orbital": {"eV": 8.7, "percent_on_the_guest": 0}}, "-1": {"is_settled": false, "nearest_atoms_Å": {"O": [1.69, 1.71, 2.63, 2.68], "F": [2.84, 2.84, 3.16], "Y": [3.13]}, "guest_off_its_site_Å": 0.53, "largest_move_of_a_host_atom_Å": 0.34, "the_cell's_moment_μB": 0, "highest_filled_orbital": {"eV": 3.06, "percent_on_the_guest": 55}, "lowest_empty_orbital": {"eV": 8.64, "percent_on_the_guest": 4}}}}}, "structure": {"host": {"relaxed_in": "r²SCAN", "relaxed_by": "our DFT code", "cell": {"a": 3.796, "c": 18.899}, "sites": [["Y", "6c", 0, 0, 0.2415], ["O", "6c", 0, 0, 0.1213], ["F", "6c", 0, 0, 0.3695]], "starting_structure": "a measured one from the Crystallography Open Database"}, "defect_in_r²SCAN": {"supercell_vectors_Å": [[7.592, -6.575, 0.0], [-7.592, -2.192, 6.3], [-1.898, -7.671, -6.3]], "the_16_nearest_atoms_from_the_guest_by_charge_Å": {"+1": [["O", 0.0, -1.64, 0.23], ["O", 1.43, 0.8, 0.26], ["O", -1.42, 0.81, 0.28], ["O", -0.01, 0.03, -1.7], ["Y", 0.0, -2.25, -2.13], ["Y", 1.96, 1.12, -2.14], ["Y", -1.96, 1.11, -2.16], ["F", 0.0, 2.48, 2.01], ["F", -2.16, -1.29, 2.01], ["F", 2.18, -1.27, 2.03], ["F", -0.02, 0.02, 3.36], ["F", 1.91, -1.16, -3.1], ["Y", -1.82, 3.26, 0.82], ["Y", -3.73, -0.06, 0.84], ["Y", 1.82, 3.25, 0.84], ["F", -1.96, -1.13, -3.11]], "-1": [["O", 0.21, -0.12, -1.74], ["O", -1.52, 0.9, -0.19], ["O", 2.28, 1.08, -0.25], ["O", 0.21, -2.53, -0.25], ["F", -1.88, -1.33, 1.51], ["F", 0.23, 2.32, 1.53], ["F", 0.22, -0.1, 3.02], ["F", 2.35, -1.32, 1.52], ["Y", -1.69, 0.99, -2.52], ["Y", 0.23, -2.38, -2.42], ["Y", 2.18, 1.0, -2.42], ["Y", -3.56, -0.15, 0.4], ["Y", -1.63, 3.19, 0.4], ["Y", -1.68, -3.41, 0.37], ["Y", 2.11, 3.16, 0.39], ["O", -3.53, -0.09, -1.86]]}}}, "notes": {"on all the methods": ["Charges from +1 to −1 were calculated, in a supercell of 66 atoms whose images lie 10.0 Å apart. There, at one mean-value k-point, away from Γ, VASP relaxed 53 defect structures with PBEsol, and then, with r²SCAN, the best at each charge that the defect held. A relaxation stops, often at its first step in the second functional, once it is predicted to gain under 4 meV more in the first or 8 meV in the second (16 after its first step), and that gain is counted. One that runs out of steps may have up to 50 meV left. The size correction (after Kumagai and Oba) uses a static permittivity of 11.8 to 12.6 by axis. Of the structures in PBEsol, 36 began from random distortions, at charges of +1, 0 and −1. Where PBEsol left other forms near the best there, the lowest few were relaxed in r²SCAN too. Last, three in PBEsol began from the best structure of a nearby charge. That stage found no clearly lower state that is counted.", "Only the nearest neighbours are listed, so longer bonds may be left out.", "Every value leaves out spin–orbit coupling, which in r²SCAN hardly changes the host's gap.", "The host was relaxed with its symmetry kept. On a coarser k-mesh that both codes took, VASP's gap with the supercell's PAW files differs from our DFT code's in HSE06 by −0.002 eV (+0.0%), and in DD-RSH-CAM by +0.013 eV (+0.2%).", "DD-RSH-CAM's share of exact exchange comes from the electronic permittivity in r²SCAN, and wasn't made self-consistent. Fitted to the screening in the random-phase approximation on r²SCAN's bands, its inverse range is 1.47 Å⁻¹.", "The search can still miss a lower structure. In 91 settled defects of a random sample, twelve further random starting structures at each charge that they held lowered the least energy at some Fermi level by over 0.1 eV in 11, in r²SCAN's first supercell. The median of those falls was 0.4 eV (17% of the gap), and the largest 1.9 eV. Counting unstable charges too, 27 of 424 states fell by over 0.1 eV. This record's values include no such further random structures.", "To scale any error here, 0.1 eV is 1.5% of this crystal's gap in HSE06. The tests and other runs of ours that the methods' notes cite mostly used earlier builds of the programs."], "on r²SCAN": ["Aligned by the mean electrostatic potential, HSE06's valence-band top lies 0.74 eV below r²SCAN's, and its conduction-band bottom 0.39 eV above r²SCAN's, whose gap is 5.50 eV with the supercell's settings. Unless it is said below, a deep level stays put while those edges move, so its depth changes by that edge's shift.", "With r²SCAN, VASP also relaxed the states that are stable or nearly so in a larger supercell, of 132 atoms whose images lie 12.8 Å apart, and corrected them likewise. That changed their energies by +0.17 eV at +1 and +0.03 eV at −1. The results include those changes, while the structures are the first cell's. Any other charge takes the change of the nearest one that was repeated. Counting from the valence-band top, the first cell alone gave (+1/−1) unsettled at 5.46 eV. A still larger cell might move the formation energy by up to as much again, either way.", "The level (+1/−1) is where those two charges cross, but the charge 0 may be stable between them, since the search for a trapped electron found, as its lowest, one that has at most a quarter of its orbital on any one atom, and whose depth this method can't give. Such a carrier can still be a small polaron that one atom shares with its neighbours. By r²SCAN or r²SCAN+rVV10, with the self-interaction taken out, most that we examined had over two thirds of their orbital on seven atoms. The charge of −1 may not be stable at all, since the state at a charge of 0 may lie lower.", "At a charge of +1, it has 4 O at 1.65 to 1.70 Å, where Y had 4 O at 2.26 Å and 4 F at 2.43 Å (of which 4 F are now 3.19 to 3.36 Å away), and lies 0.8 Å off the site. At a charge of −1, it has 2 O at 1.77 Å, where Y had 4 O at 2.26 Å and 4 F at 2.43 Å (of which 2 O are now 2.54 Å away and 4 F are now 2.76 to 3.09 Å away), and lies 0.5 Å off the site.", "These further numbers aren't settled. A state at a charge of 0 isn't counted, since a carrier might trap itself more deeply. If it is counted, then by r²SCAN's own states, at +1, 0 and −1, the metastable (+1/0) lies 1.04 eV below the conduction-band bottom. At a charge of 0 the search for a trapped electron found one that is bound by 1.21 eV, but only 19% of it lies on its leading atom. The distortion that traps the electron costs 1.35 eV, so that its light would peak at 4.08 eV.", "F₂ and O₂ are taken as no richer than at 1000 K and 1 bar, and all else is at 0 K. With the Fermi level less than 2.45 eV above the valence-band top its energy is below zero, so it would form until it had pushed the Fermi level back.", "HSE06 often makes so wide a gap too narrow, by a few tenths of an eV or, in the widest, by over 2 eV, so levels may lie further from one edge or both than is given, and one just inside the true gap may be missed. The edges' error also passes into the formation energies of charged states, and of those with a shallow or localised carrier.", "The chemical potentials rest on energies at 0 K in r²SCAN, by our DFT code, of the elements, the host and any competing phases, each relaxed within its symmetry and searched for lower magnetic states in small cells. Those phases were picked from lists of known and predicted crystals by earlier calculations and learned potentials' estimates, so one may have been missed. Unmeasured cells that seem to be only the host with a little of the guest weren't counted.", "The potentials depend on a compound of which our lists have no measured structure. If it isn't really so stable, the defect would usually cost less."], "on HSE06": ["Our DFT code then relaxed the perfect cell and three of the defect's structures in HSE06, on the same lattice. The perfect cell's atoms moved by up to 0.01 Å, which gained 0.02 eV, and the defect's structures were given the same moves beforehand. The valence-band top and the gap of 6.64 eV are HSE06's by our DFT code for the crystal's own cell, whose atoms were relaxed likewise, but on a k-mesh and with its symmetry kept. That hardly changed the gap.", "At each structure's end our DFT code searched for a lower electronic state, with the net spin free. The atoms were held in that search, so it can miss a state that is lower only once they have moved. For the states that count it found none more than 0.03 eV lower.", "With r²SCAN, VASP also relaxed the states that are stable or nearly so in a larger supercell, of 132 atoms whose images lie 12.8 Å apart, and corrected them likewise. That changed their energies by +0.17 eV at +1 and +0.03 eV at −1. HSE06 wasn't run in that cell, and its energies at those charges are given the same changes. Any other charge takes the change of the nearest one that was repeated.", "As the Fermi level rises through the gap, the defect's charge seems to go from +1 to −1. (+1/−1) isn't settled: at a charge of 0, the search for a trapped electron found, as its lowest, one that has at most a quarter of its orbital on any one atom, and whose depth this method can't give. Such a carrier can still be a small polaron that one atom shares with its neighbours. By r²SCAN or r²SCAN+rVV10, with the self-interaction taken out, most that we examined had over two thirds of their orbital on seven atoms. Whatever that state's energy, the charges +1 and −1 cross 5.47 eV above the valence-band top and 1.17 eV below the conduction-band bottom, so the donor level is at least that deep. The charge of −1 may not be stable at all, since the state at a charge of 0 may lie lower.", "Counting from the valence-band top, the study from r²SCAN's energies, in the same gap, has (+1/−1) unsettled at 5.40 eV.", "At a charge of +1, it has 4 O at 1.65 to 1.69 Å, where Y had 4 O at 2.26 Å and 4 F at 2.43 Å (of which 4 F are now 3.21 to 3.40 Å away), and lies 0.8 Å off the site. At a charge of −1, it has 2 O at 1.74 to 1.77 Å, where Y had 4 O at 2.26 Å and 4 F at 2.43 Å (of which 2 O are now 2.55 Å away and 4 F are now 2.77 to 3.11 Å away), and lies 0.5 Å off the site.", "The defect's own relaxation in HSE06 gained 0.02 eV at +1 and 0.02 eV at −1.", "These further numbers aren't settled. A state at a charge of 0 isn't counted, since a carrier is held only weakly or loosely, and a distortion that wasn't calculated might trap it. If it is counted, then by HSE06's own states, at +1, 0 and −1, the metastable (+1/0) lies 0.94 eV below the conduction-band bottom, and the uncounted state at a charge of 0 misses being stable by 0.23 eV.", "HSE06 often makes so wide a gap too narrow, by a few tenths of an eV or, in the widest, by over 2 eV, so levels may lie further from one edge or both than is given, and one just inside the true gap may be missed."], "on DD-RSH-CAM": ["Our DFT code then relaxed the perfect cell and three of the defect's structures in DD-RSH-CAM, on the same lattice. The perfect cell's atoms moved by up to 0.01 Å, which gained 0.02 eV, and the defect's structures were given the same moves beforehand. The valence-band top and the gap of 8.52 eV are DD-RSH-CAM's by our DFT code for the crystal's own cell, whose atoms were relaxed likewise, but on a k-mesh and with its symmetry kept. That hardly changed the gap. DD-RSH-CAM's share of exact exchange falls from 100% at short range to 31% at long range, which is the inverse of the crystal's electronic permittivity, and is half way between at 0.3 Å.", "At each structure's end our DFT code searched for a lower electronic state, with the net spin free. The atoms were held in that search, so it can miss a state that is lower only once they have moved. For the states that count it found none more than 0.03 eV lower.", "With r²SCAN, VASP also relaxed the states that are stable or nearly so in a larger supercell, of 132 atoms whose images lie 12.8 Å apart, and corrected them likewise. That changed their energies by +0.17 eV at +1 and +0.03 eV at −1. DD-RSH-CAM wasn't run in that cell, and its energies at those charges are given the same changes. Any other charge takes the change of the nearest one that was repeated.", "As the Fermi level rises through the gap, the defect's charge seems to go from +1 to −1. (+1/−1) isn't settled: at a charge of 0, the search for a trapped electron found, as its lowest, one that has at most a quarter of its orbital on any one atom, and whose depth this method can't give. Such a carrier can still be a small polaron that one atom shares with its neighbours. By r²SCAN or r²SCAN+rVV10, with the self-interaction taken out, most that we examined had over two thirds of their orbital on seven atoms. Whatever that state's energy, the charges +1 and −1 cross 6.83 eV above the valence-band top and 1.69 eV below the conduction-band bottom, so the donor level is at least that deep. The charge of −1 may not be stable at all, since the state at a charge of 0 may lie lower.", "Counting from the valence-band top, the study from r²SCAN's energies, in HSE06's gap of 6.6 eV, has (+1/−1) unsettled at 5.40 eV.", "At a charge of +1, it has 4 O at 1.63 to 1.67 Å, where Y had 4 O at 2.26 Å and 4 F at 2.43 Å (of which 4 F are now 3.26 to 3.49 Å away), and lies 0.9 Å off the site. At a charge of −1, it has 2 O at 1.70 Å, where Y had 4 O at 2.26 Å and 4 F at 2.43 Å (of which 2 O are now 2.63 to 2.68 Å away and 4 F are now 2.84 to 3.22 Å away), and lies 0.5 Å off the site.", "The defect's own relaxation in DD-RSH-CAM gained 0.09 eV at +1 and 0.10 eV at −1.", "These further numbers aren't settled. A state at a charge of 0 isn't counted, since a carrier is held only weakly or loosely, and a distortion that wasn't calculated might trap it. If it is counted, then by DD-RSH-CAM's own states, at +1, 0 and −1, the metastable (+1/0) lies 1.54 eV below the conduction-band bottom, and the uncounted state at a charge of 0 misses being stable by 0.15 eV.", "In our tests on oxides of Zn, Cd or main-group metals, DD-RSH-CAM's gap was usually wider than the measured one, in nine of them by 0.7 eV on average. So this gap may be too wide, and levels may lie nearer one edge or both than is given."]}, "run_times": ["HSE06 single point, with a search for lower states, in our DFT code (66 atoms): 251 s on 8 vCPUs (AMD EPYC).", "HSE06 relaxation, with a search for lower states, in our DFT code, 4 runs (66 atoms): 174 to 3,652 s each on 8 vCPUs (AMD EPYC, Intel Xeon).", "HSE06 band edges of the host in our DFT code (6 atoms): 12 s on 16 vCPUs (AMD EPYC).", "HSE06 relaxation of the host's own cell in our DFT code (6 atoms): 43 s on 8 vCPUs (AMD EPYC).", "HSE06 band edges of the host in our DFT code (6 atoms): 22 s on 8 vCPUs (AMD EPYC).", "DD-RSH-CAM single point, with a search for lower states, in our DFT code (66 atoms): 415 s on 8 vCPUs (AMD EPYC).", "DD-RSH-CAM relaxation, with a search for lower states, in our DFT code, 4 runs (66 atoms): 368 to 3,955 s each on 8 vCPUs (AMD EPYC, Intel Xeon).", "DD-RSH-CAM band edges of the host in our DFT code (6 atoms): 27 s on 16 vCPUs (AMD EPYC).", "DD-RSH-CAM relaxation of the host's own cell in our DFT code (6 atoms): 59 s on 8 vCPUs (AMD EPYC).", "DD-RSH-CAM band edges of the host in our DFT code (6 atoms): 104 s on 8 vCPUs (Intel Xeon).", "HSE06 single point of a reference in our DFT code, 2 runs (2 atoms): 11 to 32 s each on 8 vCPUs (AMD EPYC).", "r²SCAN single point, with a search for lower states, in our DFT code, 3 runs (66 atoms): 31 to 62 s each on 8 vCPUs (AMD EPYC).", "r²SCAN single point of a reference in our DFT code, 2 runs (2 atoms): 2 to 7 s each on 8 vCPUs (AMD EPYC)."]}